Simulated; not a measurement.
{"material": "AlN/Al₀.₁₈₇₅Ga₀.₈₁₂₅N on GaN(0001)", "family": "junctions of wurtzite nitrides and oxides", "design": {"substrate": "GaN", "face": "0001", "first": "AlN", "second": "Al0.1875Ga0.8125N"}, "junction": "AlN/Al₀.₁₈₇₅Ga₀.₈₁₂₅N on GaN(0001)", "substrate": "GaN", "face": "0001", "method": "VASP. Each layer is strained to the substrate's lattice and relaxed in r²SCAN+rVV10. Its band edges are HSE06's, plus the shift that spin–orbit coupling gives the valence edge in r²SCAN. A superlattice of the two, relaxed in r²SCAN, lines them up. An alloy's conduction edge is the centre of its lowest unfolded valley.", "check_against_measurements": {"summary": "Against ten measured wurtzite junctions, all with GaN or ZnO as one side, changes in the barrier for holes were worse than predicting none. That comes from ScAlN on GaN, which missed a second-hand value (Jin et al., 2020, as quoted by Lonergan et al., 2026) by 0.79 eV. Our DFT code gives the same barrier within 0.01, and the cause is unchecked. Scandium was left out of these rules after that was seen. The other nine missed by 0.07 on average, where their measured barriers average only 0.11 and none is over 0.25, so they miss the bar too. Of four barriers for electrons, two came out at about half the measured value, and one at over twice it. Larger barriers are unchecked, and the gaps weren't scored.", "properties": {"barrier for electrons": {"bar": "missed, with only four measured junctions against the six needed, which were 0.18 eV off on barriers that average 0.33", "least_change_taken_as_resolved": "0.35 eV"}, "barrier for holes": {"bar": "missed, with an error in a change of 0.25 eV, or 0.09 without one junction with scandium, where predicting no change has 0.17 and the bar is half of that", "least_change_taken_as_resolved": "0.35 eV"}}, "failed": {"barrier for holes, counting one junction with scandium, which was then left out of the family": "an error in a change of 0.25 eV, against a bar of 0.09 and 0.17 for predicting no change"}}, "limits": "The atoms are at rest and the interfaces abrupt. Each layer is taken as coherent and uniform, whether or not it could be grown so. This method's gaps are mostly too small, by up to about 0.3 eV in cubic III–V compounds, 0.5 in cubic II–VI ones and 0.9 in ZnO, so it can close a narrow gap that is really open. On this polar face the layers' polarisation gives them fields. The barriers are the steps at the interfaces, without those. An alloy's small cell can split its top valence bands without any strain, which lifts its valence edge. The small cell also mixes the valleys, so the conduction edge can lie 0.3 eV above the cell's lowest level, and is then uncertain by about 0.1. The line-up is the mean over two cuts of the alloy's cell, of which the first is shown.", "definition": "A barrier is the step in energy that a carrier meets in passing from the first layer into the second, as the mean of the superlattice's two interfaces. For electrons it is the second layer's conduction edge less the first's, and for holes the first layer's valence edge less the second's.", "barriers_eV": {"HSE06": {"electrons": -1.148, "holes": -0.357}, "HSE06 with spin–orbit coupling": {"electrons": -1.148, "holes": -0.36}}, "alignment_as_calculated": "of type I, with both carriers in the second layer", "fields_along_0001_in_the_superlattices_layers_MV_per_cm": [5.5, -5.0], "first_layer": {"material": "AlN", "cell": "four atoms", "unstrained_a_by_Vegards_law_A": 3.102, "mean_strain_in_plane_percent": 2.58, "strain_along_growth_axis_percent": -1.56, "mean_tensile_stress_in_plane_GPa": 11.5, "mean_bond_lengths_A": {"Al–N": 1.913}, "band_gap_eV": {"HSE06": 5.08, "HSE06 with spin–orbit coupling": 5.08}, "HSE06_valleys_above_conduction_edge_eV": {"Γ": [0.0], "U": [1.04, 1.04, 1.04], "K": [1.26], "M": [1.55, 1.55, 1.55]}, "r2SCAN_splitting_of_top_two_valence_bands_eV": 0.531, "structure_before_relaxing": {"cell_A": [[3.182, 0.0, 0.0], [-1.591, 2.756, 0.0], [0.0, 0.0, 4.895]], "symbols": ["Al", "N", "Al", "N"], "positions_A": [[0.0, 1.837, 1.224], [0.0, 1.837, 3.059], [1.591, 0.919, 3.671], [1.591, 0.919, 0.612]]}, "structure_after_relaxing": {"cell_A": [[3.182, 0.0, 0.0], [-1.591, 2.756, 0.0], [0.0, 0.0, 4.892]], "symbols": ["Al", "N", "Al", "N"], "positions_A": [[0.0, 1.837, 1.189], [-0.0, 1.837, 3.092], [1.591, 0.919, 3.635], [1.591, 0.919, 0.646]]}}, "second_layer": {"material": "Al0.1875Ga0.8125N", "cell": "one special quasirandom structure of 32 atoms", "unstrained_a_by_Vegards_law_A": 3.167, "mean_strain_in_plane_percent": 0.47, "strain_along_growth_axis_percent": -0.15, "mean_tensile_stress_in_plane_GPa": 2.3, "mean_bond_lengths_A": {"Al–N": 1.901, "Ga–N": 1.951}, "band_gap_eV": {"HSE06": 3.575, "HSE06 with spin–orbit coupling": 3.572}, "HSE06_valleys_above_conduction_edge_eV": {"Γ": [0.0], "U": [1.95, 1.97, 1.95], "K": [2.77], "M": [2.78, 2.81, 2.78]}, "r2SCAN_splitting_of_top_two_valence_bands_by_strain_and_the_cells_low_symmetry_eV": 0.005, "structure_before_relaxing": {"cell_A": [[6.364, 0.0, 0.0], [-3.182, 5.511, 0.0], [0.0, 0.0, 10.255]], "symbols": ["Al", "N", "Ga", "N", "Ga", "N", "Ga", "N", "Ga", "N", "Ga", "N", "Ga", "N", "Ga", "N", "Al", "N", "Ga", "N", "Ga", "N", "Ga", "N", "Ga", "N", "Al", "N", "Ga", "N", "Ga", "N"], "positions_A": [[0.0, 1.837, 1.282], [0.0, 1.837, 3.205], [1.591, 0.919, 3.846], [1.591, 0.919, 0.641], [0.0, 1.837, 6.409], [0.0, 1.837, 8.332], [1.591, 0.919, 8.973], [1.591, 0.919, 5.768], [-1.591, 4.593, 1.282], [-1.591, 4.593, 3.205], [0.0, 3.674, 3.846], [0.0, 3.674, 0.641], [-1.591, 4.593, 6.409], [-1.591, 4.593, 8.332], [0.0, 3.674, 8.973], [0.0, 3.674, 5.768], [3.182, 1.837, 1.282], [3.182, 1.837, 3.205], [4.773, 0.919, 3.846], [4.773, 0.919, 0.641], [3.182, 1.837, 6.409], [3.182, 1.837, 8.332], [4.773, 0.919, 8.973], [4.773, 0.919, 5.768], [1.591, 4.593, 1.282], [1.591, 4.593, 3.205], [3.182, 3.674, 3.846], [3.182, 3.674, 0.641], [1.591, 4.593, 6.409], [1.591, 4.593, 8.332], [3.182, 3.674, 8.973], [3.182, 3.674, 5.768]]}, "structure_after_relaxing": {"cell_A": [[6.364, 0.0, 0.0], [-3.182, 5.511, 0.0], [0.0, 0.0, 10.269]], "symbols": ["Al", "N", "Ga", "N", "Ga", "N", "Ga", "N", "Ga", "N", "Ga", "N", "Ga", "N", "Ga", "N", "Al", "N", "Ga", "N", "Ga", "N", "Ga", "N", "Ga", "N", "Al", "N", "Ga", "N", "Ga", "N"], "positions_A": [[-0.0, 1.835, 1.272], [-0.0, 1.837, 3.161], [1.592, 0.925, 3.822], [1.594, 0.958, 0.695], [0.0, 1.835, 6.41], [-0.0, 1.834, 8.36], [1.593, 0.921, 8.998], [1.591, 0.921, 5.773], [-1.593, 4.591, 1.283], [-1.626, 4.573, 3.236], [-0.0, 3.668, 3.833], [0.0, 3.636, 0.672], [-1.598, 4.591, 6.399], [-1.593, 4.596, 8.357], [-0.0, 3.674, 8.986], [0.0, 3.672, 5.783], [3.182, 1.838, 1.283], [3.182, 1.879, 3.182], [4.772, 0.925, 3.822], [4.77, 0.958, 0.695], [3.182, 1.842, 6.401], [3.182, 1.837, 8.351], [4.771, 0.921, 8.998], [4.773, 0.921, 5.773], [1.593, 4.591, 1.283], [1.626, 4.573, 3.236], [3.182, 3.668, 3.828], [3.182, 3.633, 0.667], [1.598, 4.591, 6.399], [1.593, 4.596, 8.357], [3.182, 3.672, 8.988], [3.182, 3.671, 5.726]]}}, "superlattice_before_relaxing": {"cell_A": [[6.364, 0.0, 0.0], [-3.182, 5.511, 0.0], [0.0, 0.0, 30.08]], "symbols": ["Al", "N", "Al", "N", "Al", "N", "Al", "N", "Al", "N", "Al", "N", "Al", "N", "Al", "N", "Al", "N", "Al", "N", "Al", "N", "Al", "N", "Al", "N", "Al", "N", "Al", "N", "Al", "N", "Al", "N", "Al", "N", "Al", "N", "Al", "N", "Al", "N", "Al", "N", "Al", "N", "Al", "N", "Al", "N", "Ga", "N", "Ga", "N", "Ga", "N", "Ga", "N", "Ga", "N", "Ga", "N", "Ga", "N", "Al", "N", "Ga", "N", "Ga", "N", "Ga", "N", "Ga", "N", "Al", "N", "Ga", "N", "Ga", "N", "Al", "N", "Ga", "N", "Ga", "N", "Ga", "N", "Al", "N", "Ga", "N", "Ga", "N", "Al", "N"], "positions_A": [[0.0, 1.837, 1.189], [0.0, 1.837, 3.092], [1.591, 0.919, 3.635], [1.591, 0.919, 0.646], [0.0, 1.837, 6.081], [0.0, 1.837, 7.984], [1.591, 0.919, 8.528], [1.591, 0.919, 5.538], [0.0, 1.837, 10.974], [0.0, 1.837, 12.877], [1.591, 0.919, 13.42], [1.591, 0.919, 10.431], [-1.591, 4.593, 1.189], [-1.591, 4.593, 3.092], [0.0, 3.674, 3.635], [0.0, 3.674, 0.646], [-1.591, 4.593, 6.081], [-1.591, 4.593, 7.984], [0.0, 3.674, 8.528], [0.0, 3.674, 5.538], [-1.591, 4.593, 10.974], [-1.591, 4.593, 12.877], [0.0, 3.674, 13.42], [0.0, 3.674, 10.431], [3.182, 1.837, 1.189], [3.182, 1.837, 3.092], [4.773, 0.919, 3.635], [4.773, 0.919, 0.646], [3.182, 1.837, 6.081], [3.182, 1.837, 7.984], [4.773, 0.919, 8.528], [4.773, 0.919, 5.538], [3.182, 1.837, 10.974], [3.182, 1.837, 12.877], [4.773, 0.919, 13.42], [4.773, 0.919, 10.431], [1.591, 4.593, 1.189], [1.591, 4.593, 3.092], [3.182, 3.674, 3.635], [3.182, 3.674, 0.646], [1.591, 4.593, 6.081], [1.591, 4.593, 7.984], [3.182, 3.674, 8.528], [3.182, 3.674, 5.538], [1.591, 4.593, 10.974], [1.591, 4.593, 12.877], [3.182, 3.674, 13.42], [3.182, 3.674, 10.431], [-0.0, 1.835, 15.949], [-0.0, 1.837, 17.839], [1.592, 0.925, 18.499], [1.594, 0.958, 15.372], [0.0, 1.835, 21.088], [-0.0, 1.834, 23.038], [1.593, 0.921, 23.675], [1.591, 0.921, 20.451], [-1.593, 4.591, 15.961], [-1.626, 4.573, 17.913], [-0.0, 3.668, 18.51], [0.0, 3.636, 15.35], [-1.598, 4.591, 21.076], [-1.593, 4.596, 23.034], [-0.0, 3.674, 23.663], [-0.0, 3.672, 20.461], [3.182, 1.838, 15.96], [3.182, 1.879, 17.859], [4.772, 0.925, 18.499], [4.77, 0.958, 15.372], [3.182, 1.842, 21.078], [3.182, 1.837, 23.028], [4.771, 0.921, 23.675], [4.773, 0.921, 20.451], [1.593, 4.591, 15.961], [1.626, 4.573, 17.913], [3.182, 3.668, 18.505], [3.182, 3.633, 15.345], [1.598, 4.591, 21.076], [1.593, 4.596, 23.034], [3.182, 3.672, 23.665], [3.182, 3.671, 20.404], [-0.0, 1.835, 26.218], [-0.0, 1.837, 28.107], [1.592, 0.925, 28.768], [1.594, 0.958, 25.641], [-1.593, 4.591, 26.229], [-1.626, 4.573, 28.182], [-0.0, 3.668, 28.779], [0.0, 3.636, 25.618], [3.182, 1.838, 26.229], [3.182, 1.879, 28.128], [4.772, 0.925, 28.768], [4.77, 0.958, 25.641], [1.593, 4.591, 26.229], [1.626, 4.573, 28.182], [3.182, 3.668, 28.774], [3.182, 3.633, 25.613]]}, "superlattice_after_relaxing": {"cell_A": [[6.364, 0.0, 0.0], [-3.182, 5.511, 0.0], [0.0, 0.0, 30.08]], "symbols": ["Al", "N", "Al", "N", "Al", "N", "Al", "N", "Al", "N", "Al", "N", "Al", "N", "Al", "N", "Al", "N", "Al", "N", "Al", "N", "Al", "N", "Al", "N", "Al", "N", "Al", "N", "Al", "N", "Al", "N", "Al", "N", "Al", "N", "Al", "N", "Al", "N", "Al", "N", "Al", "N", "Al", "N", "Al", "N", "Ga", "N", "Ga", "N", "Ga", "N", "Ga", "N", "Ga", "N", "Ga", "N", "Ga", "N", "Al", "N", "Ga", "N", "Ga", "N", "Ga", "N", "Ga", "N", "Al", "N", "Ga", "N", "Ga", "N", "Al", "N", "Ga", "N", "Ga", "N", "Ga", "N", "Al", "N", "Ga", "N", "Ga", "N", "Al", "N"], "positions_A": [[-0.0, 1.836, 1.196], [-0.0, 1.836, 3.087], [1.592, 0.917, 3.639], [1.591, 0.921, 0.645], [-0.0, 1.837, 6.091], [-0.0, 1.838, 7.985], [1.591, 0.919, 8.544], [1.592, 0.918, 5.534], [-0.0, 1.836, 10.998], [-0.0, 1.835, 12.893], [1.592, 0.922, 13.457], [1.59, 0.919, 10.438], [-1.597, 4.589, 1.18], [-1.594, 4.591, 3.077], [-0.0, 3.675, 3.637], [-0.0, 3.67, 0.652], [-1.591, 4.592, 6.092], [-1.591, 4.593, 7.986], [-0.0, 3.674, 8.546], [-0.0, 3.675, 5.532], [-1.591, 4.595, 11.0], [-1.591, 4.597, 12.896], [-0.0, 3.674, 13.449], [-0.0, 3.675, 10.441], [3.182, 1.842, 1.186], [3.182, 1.839, 3.081], [4.772, 0.917, 3.639], [4.773, 0.921, 0.645], [3.182, 1.837, 6.092], [3.182, 1.837, 7.986], [4.773, 0.919, 8.544], [4.772, 0.918, 5.534], [3.182, 1.836, 10.996], [3.182, 1.835, 12.888], [4.772, 0.922, 13.457], [4.773, 0.919, 10.438], [1.597, 4.589, 1.18], [1.594, 4.591, 3.077], [3.182, 3.674, 3.642], [3.182, 3.669, 0.595], [1.591, 4.592, 6.092], [1.591, 4.593, 7.986], [3.182, 3.675, 8.545], [3.182, 3.674, 5.534], [1.591, 4.595, 11.0], [1.591, 4.597, 12.896], [3.182, 3.672, 13.444], [3.182, 3.675, 10.441], [0.0, 1.836, 15.935], [0.0, 1.837, 17.835], [1.592, 0.925, 18.484], [1.593, 0.959, 15.359], [0.0, 1.835, 21.076], [0.0, 1.834, 23.04], [1.593, 0.921, 23.665], [1.591, 0.921, 20.449], [-1.594, 4.592, 15.949], [-1.626, 4.573, 17.913], [0.0, 3.668, 18.493], [0.0, 3.637, 15.341], [-1.597, 4.591, 21.061], [-1.593, 4.595, 23.034], [0.0, 3.674, 23.655], [0.0, 3.671, 20.458], [3.182, 1.84, 15.945], [3.182, 1.879, 17.855], [4.772, 0.925, 18.484], [4.771, 0.959, 15.359], [3.182, 1.842, 21.063], [3.182, 1.837, 23.028], [4.771, 0.921, 23.665], [4.773, 0.921, 20.449], [1.594, 4.592, 15.949], [1.626, 4.573, 17.912], [3.182, 3.667, 18.493], [3.182, 3.634, 15.333], [1.597, 4.591, 21.061], [1.593, 4.595, 23.034], [3.182, 3.672, 23.657], [3.182, 3.671, 20.401], [0.0, 1.835, 26.206], [0.0, 1.836, 28.104], [1.592, 0.925, 28.756], [1.594, 0.957, 25.644], [-1.594, 4.592, 26.222], [-1.626, 4.572, 28.186], [0.0, 3.667, 28.767], [0.0, 3.637, 25.623], [3.182, 1.838, 26.218], [3.182, 1.879, 28.126], [4.772, 0.925, 28.756], [4.77, 0.957, 25.644], [1.594, 4.592, 26.222], [1.626, 4.572, 28.186], [3.182, 3.667, 28.765], [3.182, 3.633, 25.617]]}, "run_times": ["r²SCAN+rVV10 relaxation of a strained layer in VASP, 2 runs (4 to 32 atoms): 103 to 2,095 s each on 16 vCPUs (AMD EPYC, Intel Xeon).", "r²SCAN and HSE06 levels of a strained layer in VASP, 2 runs (4 to 32 atoms): 64 to 1,889 s each on 16 vCPUs (AMD EPYC, Intel Xeon).", "r²SCAN levels of a strained layer, without and with spin–orbit coupling, in VASP, 2 runs (4 to 32 atoms): 24 to 968 s each on 16 vCPUs (Intel Xeon).", "r²SCAN relaxation of the superlattice in VASP, 2 runs (96 atoms): 695 to 1,391 s each on 60 vCPUs (AMD EPYC, Intel Xeon)."]}